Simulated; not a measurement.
{"formula": "BaAgRhF6", "space_group": "P312", "property": "Bader charges", "method": {"name": "r²SCAN, with Bader's analysis of the density", "program": "our DFT code", "known_error": "In our tests on over 100 crystals, our DFT code's and VASP's mean charges of an element differed by 0.01 e in the median, and by about 0.3 e at most, in perchlorates, where our DFT code's match a calculation with all the electrons."}, "notes": ["A Bader charge is not an oxidation state: in a salt it's usually smaller, and in an alloy it also counts how the atoms share the space.", "Our own script averages the atoms' charges, and gives any maximum of the density on a bond between two like atoms of a non-metal or metalloid to those atoms.", "The remaining notes are on the crystal's structure and ground state.", "r²SCAN puts Cu's and Ag's filled d levels too high, so such a compound's gap is typically 1 to 2 eV too narrow, and can close."], "values": {"mean_charges_e": {"Ag": 0.78, "Ba": 1.77, "Rh": 1.68, "F": -0.7}, "mean_basin_volumes_Å3": {"Ag": 20.7, "Ba": 27.0, "Rh": 12.0, "F": 15.8}}, "structure": {"cell": {"a": 5.883, "c": 5.257}, "sites": [["Ag", "1a", 0, 0, 0], ["Ba", "1d", "1/3", "2/3", 0.5], ["Rh", "1e", "2/3", "1/3", 0], ["F", "6l", 0.389, 0.0548, 0.7859]], "relaxed_in": "r²SCAN", "starting_structure": "a calculated one from the Alexandria database"}, "ground_state": {"method": "r²SCAN", "program": "our DFT code", "energy_above_hull_meV_per_atom": 59, "magnetic_order": "none"}, "notes_on_the_results": {"notes": ["The basins leave out 2% of the cell, where the density is under 0.001 electrons per bohr³."]}, "run_times": {"this_property": ["Our DFT code, r²SCAN single point with Bader charges (9 atoms, 7×7×7 k-mesh): 18 s on 4 vCPUs (AMD EPYC)."]}}